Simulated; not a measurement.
{"formula": "CaFeSi2O6", "space_group": "C2/c", "property": "the electronic and static permittivities, Born charges and optical vibrations at Γ", "method": {"name": "the dielectric response, starting from the crystal as relaxed in PBE+D3", "program": "our DFT code", "run_in": "PBE+D3", "as_run": ["Our DFT code calculated the response to a field and the vibrations at Γ by perturbation theory in PBE+D3, for the relaxed crystal, in its magnetic order. The k-mesh may be coarse for the vibrations. It wasn't refined further, since a small error in their forces would change the static permittivity by under 4%."], "by_quantity": ["birefringence: PBE+D3, of the electrons alone, at long wavelengths; in size", "refractive index: PBE+D3, of the electrons alone, at long wavelengths"], "in_general": "Perturbation theory gives the electronic permittivity and, except in most magnets, the Born charges. Where it can't take the ground state's functional, another stands in. Harmonic vibrations give the ions' part. Against measurements, r²SCAN's electronic permittivity was typically 5% off (HSE06's 2%), at worst 31% high or 66% low, and the top frequency 3%. Across 120 crystals, r²SCAN's static permittivity was typically 4% off below 20, and 21% above. Our DFT code gives the electrons' response and force constants. A repeat uses VASP. Our own scripts take slopes where runs give only forces or Berry phases, impose symmetry and sum rules, find the modes, and apply Gonze and Lee's formulas.", "caveats": ["In our tests r²SCAN's ε∞ was 7% above measurement in GaAs, but 29% in Cu₂O, whose band edge has d states."]}, "caution": "Some of these results are doubtful; see the notes after them.", "structure": {"cell": {"a": 9.964, "b": 8.888, "c": 5.199, "beta": 103.67}, "sites": [["Ca", "4e", 0, 0.1965, 0.25], ["Fe", "4e", 0, 0.5811, 0.25], ["Si", "8f", 0.2105, 0.0966, 0.7672], ["O", "8f", 0.1227, 0.4046, 0.1552], ["O", "8f", 0.1341, 0.252, 0.6707], ["O", "8f", 0.1483, 0.0238, 0.0136]], "relaxed_in": "PBE+D3", "starting_structure": "a measured one from the Crystallography Open Database"}, "values": {"electronic_permittivity": 15.01, "static_permittivity": 24.1, "refractive_index": 3.874, "birefringence": 4.216, "lowest_optical_vibration_at_Γ_in_cm⁻¹": 100, "highest_vibration_at_Γ_without_the_longitudinal_shift_in_cm⁻¹": 1002, "highest_vibration_at_Γ_with_the_longitudinal_shift_in_cm⁻¹": 1090}, "notes_on_the_results": {"notes": ["Our DFT code calculated the response to a field and the vibrations at Γ by perturbation theory in PBE+D3, for the relaxed crystal, in its magnetic order. The k-mesh may be coarse for the vibrations. It wasn't refined further, since a small error in their forces would change the static permittivity by under 4%.", "Electronic permittivity ε∞, with the ions held: 3.92 along b, and from 3.63 to 37.47 in the plane of a and c, with a mean of 15.01. Well below the gap and above the vibrations, the mean gives a refractive index of 3.874, and the birefringence is 4.216. In PBE+D3, whose gaps are usually too narrow, the least direct gap is only 0.32 eV, so the index and the figures that follow from it may be too large. In our tests r²SCAN's ε∞ was 7% above measurement in GaAs, but 29% in Cu₂O, whose band edge has d states.", "Born charges in e, as means over directions: Ca +3.23 (principal values +2.40, +2.59 and +4.69), Fe +1.65 (principal values −0.09, +2.37 and +2.65), Si +3.27 (principal values +2.29, +3.39 and +4.14), O1 −1.57 (principal values −3.28, −1.90 and +0.46), O2 −2.19 (principal values −3.65, −1.57 and −1.36), O3 −1.95 (principal values −3.04, −1.61 and −1.18).", "Static permittivity, with the ions free and the cell held: 9.48 along b, and from 10.1 to 52.7 in the plane of a and c, with a mean of 24.1. Of the 9.09 that the ions add to the mean, 2.27 comes from the vibration at 221 cm⁻¹ (kinetic energy 42% O, 39% Fe and 16% Ca), 1.41 from that at 340 cm⁻¹ (76% O and 12% Fe) and 0.77 from that at 119 cm⁻¹ (40% Ca, 33% O and 23% Fe). The polar vibrations' mean frequency, weighted by what each adds and taken over inverse squares, is 235 cm⁻¹.", "Optical vibrations at Γ, without the longitudinal shift, run from 100 to 1002 cm⁻¹, and number 57. The lowest one's kinetic energy is 37% Fe, 36% Ca and 17% O, and the highest one's 56% O and 44% Si. With the field that a long polar wave brings, the highest frequency in any direction is 1090 cm⁻¹."], "on_the_method": {"caveats": ["In PBE+D3, whose gaps are usually too narrow, the least direct gap is only 0.32 eV, so the index and the figures that follow from it may be too large."]}}, "run_times": {"this_calculation": ["Our DFT code, PBE+D3 DFPT Γ-point phonons, permittivity and Born charges with their ground state (40 atoms, 84 k-points, spin-polarised): 2.4 h on 32 vCPUs (Intel Xeon)."]}}